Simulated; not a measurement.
{"material": "amorphous Sr₀.₇Si₀.₃O₁.₃ on 4H-SiC", "family": "amorphous insulators on GaN and silicon carbide", "design": {"channel": "4H-SiC", "host": "Sr", "guest": "Si", "share": 0.3, "nitrogen": 0}, "what": "one cell of amorphous Sr₀.₇Si₀.₃O₁.₃", "formula": "Sr32O60Si14", "method": "Quenched from the melt with the learned potential PET-MAD, which also gave the vibrations, and relaxed with its cell in r²SCAN (our DFT code). The gap with vibrations is from one snapshot, so its difference from the gap at rest is noisy. A gap is at Γ. It passes over one filled level for every 20 anions, and up to as many empty ones that are spread over fewer than ten atoms. Our DFT code is version 0.2.0, and VASP is version 6.6.1, in our patched build r10. PET-MAD gives forces in two ways, as the gradient of its energy and by a quicker direct prediction, which needn't agree with it. This cell was quenched with the gradient, and the glasses in the method's own check against measurements with the direct forces. The optical permittivity is from r²SCAN in VASP.", "check_against_measurements": {"summary": "Barriers for holes were compared with 18 photoemission values from three groups, mostly of simple oxides on GaN. A change of insulator within one group's values was 0.63 eV off, against 1.03 eV for predicting no change, but among the metal oxides alone it was hardly better than predicting no change. Barriers for electrons failed the same check (1.6 eV off, no better than no change), and oxynitrides, the interface's own dipole and the other properties are unchecked.", "properties": {"barrier for holes": {"bar": "missed, with an error in a change of 0.63 eV, where 0.5 was allowed and predicting no change gives 1.03", "least_change_taken_as_resolved": "0.65 eV"}}, "failed": {"barrier for electrons": "an error in a change of 1.63 eV, against a bar of 0.50 and 1.60 for predicting no change"}}, "known_limit": "Against 12 measured cases on GaN and SiC, ten of this method's conduction edges were within about 0.8 eV, as often high as low. MgO's was about 3 eV too low, and that of an oxide of Al and Ti 1.5 eV too high. So a change in the barrier for electrons between insulators was no better than predicting none.", "caveats": ["By our own rule, a cell is partly crystallised if its cations' strongest Bragg peak is over half a perfect crystal's. Glassy ones have 0.15 to 0.4 of it, and some lie between.", "The hybrid's gaps of these glasses can miss those of real films by about 2 eV either way. Silica's is 9.9 eV against a measured 8.9 (Afanas'ev and Stesmans, 2000), and MgO's barriers on GaN are 2.3 eV for holes and 0.1 for electrons, against a measured 1.2 and 2.8 (Supardan and colleagues, 2019)."], "quench_ps": 13.8, "partly_crystallised": false, "density_g_cm3": 3.918, "optical_permittivity_zz": 2.831, "gap_ev": {"r2scan": 3.55, "hse06": 4.542, "dielectric_dependent_pbe0": 6.178, "dielectric_dependent_pbe0_with_vibrations": 5.998}, "cations": {"Si": {"anions_around": 4.0, "median_bond_angstrom": 1.637}, "Sr": {"anions_around": 6.25, "median_bond_angstrom": 2.579}}, "largest_force_left_ev_angstrom": 0.029, "structure_from_learned_potential": {"lattice_angstrom": [[12.118, 0.0, 0.0], [0.0, 12.118, 0.0], [0.0, 0.0, 12.118]], "sites_fractional": [["O", 0.3205, 0.8767, 0.822], ["Sr", 0.1222, 0.544, 0.8843], ["Sr", 0.5467, 0.8554, 0.2337], ["O", 0.2967, 0.6078, 0.8497], ["Si", 0.6278, 0.0839, 0.3537], ["Si", 0.3853, 0.4657, 0.5103], ["Si", 0.7104, 0.5553, 0.6868], ["Sr", 0.8787, 0.0982, 0.8438], ["Sr", 0.3194, 0.9456, 0.4596], ["Sr", 0.635, 0.1273, 0.0926], ["O", 0.4339, 0.3585, 0.4447], ["O", 0.184, 0.2621, 0.1929], ["O", 0.8489, 0.8661, 0.8568], ["Sr", 0.8854, 0.3643, 0.6916], ["O", 0.6165, 0.2102, 0.3034], ["O", 0.5859, 0.6224, 0.1608], ["O", 0.3481, 0.4061, 0.1736], ["Sr", 0.6855, 0.3291, 0.9027], ["O", 0.9945, 0.3741, 0.8691], ["O", 0.7877, 0.1894, 0.7001], ["O", 0.7336, 0.718, 0.0341], ["O", 0.8406, 0.5679, 0.7155], ["O", 0.6557, 0.762, 0.3768], ["Sr", 0.0038, 0.2768, 0.077], ["Sr", 0.3306, 0.2836, 0.008], ["O", 0.6961, 0.4753, 0.3442], ["O", 0.6353, 0.6571, 0.724], ["O", 0.4666, 0.4982, 0.6107], ["O", 0.5059, 0.0303, 0.3743], ["O", 0.4905, 0.2248, 0.6764], ["O", 0.694, 0.5471, 0.5495], ["O", 0.1855, 0.9274, 0.2414], ["Sr", 0.7999, 0.8945, 0.3942], ["Sr", 0.0494, 0.7992, 0.135], ["Sr", 0.601, 0.3418, 0.5617], ["Sr", 0.1104, 0.103, 0.3239], ["O", 0.2649, 0.4275, 0.5648], ["O", 0.1444, 0.2294, 0.9342], ["O", 0.0202, 0.9376, 0.7261], ["Sr", 0.4001, 0.1995, 0.2901], ["O", 0.5195, 0.9345, 0.7515], ["Sr", 0.6271, 0.0771, 0.6622], ["Sr", 0.0115, 0.4125, 0.3825], ["O", 0.5815, 0.1532, 0.8619], ["O", 0.6774, 0.4337, 0.7315], ["O", 0.238, 0.7353, 0.1506], ["O", 0.6811, 0.5145, 0.9832], ["Sr", 0.2277, 0.724, 0.7014], ["Si", 0.3939, 0.9113, 0.7107], ["O", 0.1381, 0.4591, 0.1129], ["Sr", 0.226, 0.6435, 0.3318], ["Sr", 0.7869, 0.3071, 0.2583], ["Si", 0.6293, 0.6283, 0.0348], ["O", 0.1158, 0.5548, 0.6682], ["O", 0.8171, 0.202, 0.0185], ["Sr", 0.3493, 0.7375, 0.9815], ["Sr", 0.7827, 0.6533, 0.2521], ["O", 0.1109, 0.8183, 0.5632], ["Si", 0.4746, 0.2196, 0.8115], ["O", 0.4449, 0.1602, 0.097], ["O", 0.0537, 0.3665, 0.573], ["Sr", 0.1845, 0.0414, 0.8206], ["Sr", 0.5374, 0.6939, 0.5242], ["O", 0.3275, 0.0144, 0.6541], ["O", 0.2701, 0.1305, 0.4231], ["O", 0.9476, 0.2262, 0.3282], ["Sr", 0.501, 0.4874, 0.2753], ["Si", 0.2891, 0.8502, 0.2047], ["O", 0.0427, 0.615, 0.2512], ["O", 0.0376, 0.1887, 0.752], ["Si", 0.0881, 0.2855, 0.8275], ["O", 0.0399, 0.9222, 0.9402], ["O", 0.6211, 0.9434, 0.0194], ["Sr", 0.8017, 0.9102, 0.0737], ["Si", 0.2196, 0.3909, 0.2079], ["Sr", 0.9594, 0.6692, 0.5939], ["Si", 0.7728, 0.4909, 0.4528], ["Si", 0.0153, 0.9112, 0.585], ["Si", 0.1504, 0.4312, 0.6362], ["O", 0.8951, 0.8546, 0.5673], ["O", 0.3862, 0.5721, 0.428], ["O", 0.3933, 0.8116, 0.6182], ["Sr", 0.6445, 0.8192, 0.857], ["Si", 0.9829, 0.8579, 0.8363], ["O", 0.5334, 0.6757, 0.9524], ["O", 0.3747, 0.8967, 0.1132], ["Sr", 0.888, 0.1658, 0.5148], ["O", 0.1788, 0.3605, 0.7529], ["O", 0.8787, 0.5676, 0.433], ["O", 0.0017, 0.6091, 0.0384], ["O", 0.0276, 0.0222, 0.5121], ["Si", 0.0247, 0.5347, 0.1477], ["Sr", 0.4446, 0.0111, 0.9625], ["O", 0.88, 0.8275, 0.2266], ["O", 0.3583, 0.1591, 0.8421], ["O", 0.1948, 0.4451, 0.3253], ["Sr", 0.8548, 0.625, 0.9102], ["O", 0.024, 0.7317, 0.8144], ["O", 0.7043, 0.0829, 0.4667], ["Sr", 0.4775, 0.5309, 0.809], ["Sr", 0.3032, 0.2091, 0.5929], ["O", 0.4772, 0.3412, 0.8706], ["O", 0.9294, 0.4429, 0.1754], ["O", 0.8077, 0.3673, 0.4942], ["O", 0.6913, 0.0106, 0.2572], ["O", 0.3582, 0.8095, 0.3144]]}, "structure_after_r2scan": {"lattice_angstrom": [[12.06, 0.333, 0.256], [0.333, 12.277, 0.259], [0.256, 0.259, 11.92]], "sites_fractional": [["O", 0.3201, 0.8728, 0.8252], ["Sr", 0.1055, 0.5573, 0.8722], ["Sr", 0.5434, 0.8463, 0.2315], ["O", 0.2861, 0.6117, 0.8485], ["Si", 0.6294, 0.107, 0.3885], ["Si", 0.384, 0.465, 0.5042], ["Si", 0.7146, 0.5444, 0.7215], ["Sr", 0.8524, 0.1035, 0.8463], ["Sr", 0.2859, 0.9399, 0.4702], ["Sr", 0.6709, 0.0943, 0.1257], ["O", 0.4355, 0.3679, 0.4246], ["O", 0.1973, 0.2856, 0.1893], ["O", 0.844, 0.8871, 0.8085], ["Sr", 0.8786, 0.3519, 0.6915], ["O", 0.6382, 0.2185, 0.3077], ["O", 0.5672, 0.6623, 0.1693], ["O", 0.3545, 0.4217, 0.1505], ["Sr", 0.6251, 0.3169, 0.9729], ["O", 0.9882, 0.3815, 0.8857], ["O", 0.794, 0.1841, 0.6773], ["O", 0.7296, 0.671, 0.0091], ["O", 0.84, 0.5739, 0.7463], ["O", 0.6559, 0.7575, 0.3852], ["Sr", 0.0045, 0.283, 0.0926], ["Sr", 0.3235, 0.2709, 0.009], ["O", 0.6805, 0.4896, 0.3752], ["O", 0.6241, 0.6451, 0.7107], ["O", 0.4713, 0.4854, 0.5992], ["O", 0.5272, 0.1309, 0.4774], ["O", 0.4964, 0.2328, 0.6752], ["O", 0.7187, 0.4875, 0.5959], ["O", 0.1771, 0.9418, 0.2125], ["Sr", 0.7872, 0.8932, 0.3878], ["Sr", 0.0483, 0.8144, 0.1335], ["Sr", 0.6027, 0.325, 0.5319], ["Sr", 0.1301, 0.1146, 0.2997], ["O", 0.2706, 0.413, 0.5646], ["O", 0.1408, 0.2241, 0.9413], ["O", 0.0404, 0.9368, 0.6927], ["Sr", 0.4187, 0.2188, 0.2824], ["O", 0.5225, 0.9266, 0.7524], ["Sr", 0.633, 0.0736, 0.6568], ["Sr", 0.0166, 0.4135, 0.3758], ["O", 0.5918, 0.1537, 0.8545], ["O", 0.6857, 0.4479, 0.8136], ["O", 0.2375, 0.7429, 0.1598], ["O", 0.6462, 0.4838, 0.0786], ["Sr", 0.226, 0.7302, 0.6976], ["Si", 0.3971, 0.9076, 0.7124], ["O", 0.1349, 0.4793, 0.1056], ["Sr", 0.2053, 0.6619, 0.3522], ["Sr", 0.783, 0.3308, 0.2473], ["Si", 0.6135, 0.6146, 0.0507], ["O", 0.1233, 0.5571, 0.6549], ["O", 0.8036, 0.2341, 0.0486], ["Sr", 0.3463, 0.7292, 0.9819], ["Sr", 0.7825, 0.6529, 0.2657], ["O", 0.1287, 0.8069, 0.5282], ["Si", 0.4772, 0.2181, 0.8093], ["O", 0.4887, 0.1756, 0.0909], ["O", 0.0533, 0.375, 0.572], ["Sr", 0.1855, 0.0432, 0.8192], ["Sr", 0.5333, 0.6793, 0.5236], ["O", 0.3276, 0.0132, 0.6549], ["O", 0.2896, 0.1231, 0.3972], ["O", 0.9616, 0.2385, 0.2978], ["Sr", 0.4946, 0.5017, 0.263], ["Si", 0.2864, 0.8589, 0.1978], ["O", 0.03, 0.6275, 0.2486], ["O", 0.0201, 0.1997, 0.7692], ["Si", 0.0795, 0.2886, 0.8386], ["O", 0.0201, 0.9231, 0.9164], ["O", 0.6485, 0.9284, 0.0245], ["Sr", 0.8204, 0.8362, 0.0206], ["Si", 0.2265, 0.4143, 0.1962], ["Sr", 0.9522, 0.6681, 0.6046], ["Si", 0.7763, 0.4808, 0.4676], ["Si", 0.0335, 0.9052, 0.5542], ["Si", 0.1508, 0.4296, 0.6339], ["O", 0.9132, 0.8581, 0.5401], ["O", 0.3729, 0.5796, 0.4309], ["O", 0.3986, 0.812, 0.6194], ["Sr", 0.6508, 0.7886, 0.8366], ["Si", 0.9801, 0.8663, 0.803], ["O", 0.5284, 0.6428, 0.9503], ["O", 0.3785, 0.8951, 0.102], ["Sr", 0.9052, 0.16, 0.4996], ["O", 0.1682, 0.3611, 0.7575], ["O", 0.8718, 0.5658, 0.4457], ["O", 0.9888, 0.6327, 0.0305], ["O", 0.0601, 0.0149, 0.4804], ["Si", 0.0191, 0.5561, 0.1404], ["Sr", 0.4751, 0.0099, 0.9609], ["O", 0.8606, 0.834, 0.2094], ["O", 0.3683, 0.1488, 0.8472], ["O", 0.2005, 0.4655, 0.316], ["Sr", 0.8341, 0.5062, 0.959], ["O", 0.0273, 0.7418, 0.7864], ["O", 0.7394, 0.0776, 0.4609], ["Sr", 0.462, 0.5206, 0.8003], ["Sr", 0.3404, 0.1977, 0.5653], ["O", 0.458, 0.3356, 0.869], ["O", 0.921, 0.4678, 0.1636], ["O", 0.8262, 0.3549, 0.4691], ["O", 0.6177, 0.0076, 0.3052], ["O", 0.3474, 0.8287, 0.316]]}, "run_times": ["r²SCAN and HSE06 on the channel's crystal in our DFT code (8 atoms): 8 s on 16 vCPUs (Intel Xeon).", "melt and quench of the insulator on the channel with PET-MAD, 10 runs (279 atoms): 825 to 1,529 s each on 16 vCPUs (AMD EPYC, Intel Xeon).", "r²SCAN relaxation of the stack in our DFT code, 10 runs (375 atoms): 237 to 574 s each on 16 vCPUs (Intel Xeon).", "melt, quench and vibrations of the glass with PET-MAD, on its energy's gradient, 6 runs (106 atoms): 2,519 to 3,505 s each on 4 vCPUs (AMD EPYC).", "r²SCAN relaxation of the glass in our DFT code, 6 runs (106 atoms): 272 to 932 s each on 16 vCPUs (AMD EPYC, Intel Xeon).", "levels of the glass in our DFT code, once with HSE06 and twice with dielectric-dependent PBE0, 6 runs (106 atoms): 210 to 1,200 s each on 16 vCPUs (AMD EPYC, Intel Xeon)."]}